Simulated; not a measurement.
{"fragment": "Sc(Me-amd)Cp2", "formula": "ScC14H19N2", "abbreviations": {"Me-amd": "N,N'-dimethylacetamidinate, C4H9N2", "Cp": "cyclopentadienyl, C5H5"}, "face": "Al₃Sc(111)", "about": "Part of a network of reactions for the thermal atomic layer deposition of Al3Sc on itself. The slab was cut from the crystal at rev-vdW-DF2's lattice (a = 4.094 Å), and is 7.3 Å thick, with its lowest 50% of atoms held and Al and Sc outermost. In rev-vdW-DF2 it had the lowest surface energy of 9 endings of 5 low-index faces that aren't polar, each in its smallest cell, at chemical potentials midway between those of the film's equilibria with its two neighbouring solids. In rev-vdW-DF2's tests of this slab with Cl, CO and an adatom, a finer k-mesh than the energies' moved an energy of adsorption by up to 0.03 eV (2.3%), a wider cell (where the site was the same) by 0.04 eV (2.8%), and more held layers by 0.11 eV (7.6%), where the percentages are of those energies' mean size.", "method": "Plane-wave PAW DFT. rev-vdW-DF2 made the structures and vibrations, from starts that learned potentials proposed, and r²SCAN+rVV10, optB88-vdW and RPBE are single points on those structures. optB88-vdW is close kin to rev-vdW-DF2, so their agreement shows little, and RPBE has no dispersion, so it binds large fragments too weakly. A star marks what is adsorbed. Each fragment is alone in its cell on a clean face, where a film that grows is crowded and rough. Energies are electronic, with no zero-point energy unless they say so. The slab is Al84Sc28, with its lowest 56 atoms held, in a cell of 2.03 nm² by 27.5 Å, with a dipole correction. Its k-mesh is 2×2 shifted for structures and 2×2 shifted for energies, which are extrapolated from a Gaussian smearing of 0.2 eV. Each energy had a search for lower electronic states. rev-vdW-DF2's also tested for a magnet, and the other methods have spin only where it found one. Free molecules and solids were relaxed in rev-vdW-DF2 too, in cells and meshes of their own, and each method has one cutoff for them and the slab. Atoms count as bonded within 1.22 times the sum of their covalent radii plus 0.1 Å, and hollows of different stacking aren't told apart. Wavenumbers are with the slab held still, so by the reduced mass the stretch of a bond to one of its atoms is too low, by up to about half where that atom is much the lighter.", "search": "The learned potential PET-MAD relaxed 112 starts, which were made by bringing the free molecule down onto the face, so a form that lies behind a barrier isn't among them. It then tried 96 changes to the lowest. Another learned potential relaxed 144 more starts. DFT relaxed 4 of the proposed structures. Its metal stayed off the slab. ", "known_errors": ["Against 9 binding energies of H, O and small molecules on Ru, Rh and Ir, derived from measurements, the mean absolute error was 0.33 eV (29% of the mean size) in rev-vdW-DF2, 0.49 (43%) in r²SCAN+rVV10, 0.33 (29%) in optB88-vdW and 0.29 (25%) in RPBE. In rev-vdW-DF2, all of them were too strong. RPBE's error is mostly that of NH₃ and two alkanes, which it binds too weakly or not at all. In rev-vdW-DF2, 7 differences between them of over 0.2 eV (0.61 on average) were 25% off, and 100% had the right sign. So rev-vdW-DF2 missed our pass mark (0.2 eV and 25%, with differences under 50% off and 85% right in sign). Trends between faces are barely tested. No measured case had a halogen, a precursor or a large ligand, or was on Mo or a compound.", "In all 26 whole reactions that were checked against tabulated enthalpies (of metal halides, carbonyls and RuO₄), all four methods put the way from the gaseous precursor to the film too far uphill, by a mean 1.6 to 1.9 eV a molecule (47% to 57% of the mean size). Their spread doesn't show this error, and how it's shared among the steps is unknown.", "A random 75 early fragments were searched again, about three times as hard and from another seed. In rev-vdW-DF2 that found a state over 0.1 eV lower (3% of a mean formation energy) in 6 of them, by at most 0.8 eV. The larger ones among them had had about 50 to 65 starts on PET-MAD, where later ones have 112."], "adsorption_energy_eV": {"reaction": "Sc(Me-amd)Cp2(g) → Sc(Me-amd)Cp2*", "rev-vdW-DF2": -1.25, "r²SCAN+rVV10": -1.29, "optB88-vdW": -1.32, "RPBE": 0.13, "range": "1.45 eV, 145% of their mean size (0.07 eV without RPBE)", "signs": "differ, but only by RPBE's"}, "formation_energy_eV": {"reaction": "Sc(solid) + 14 CH4(g) + 2 NH3(g) → Sc(Me-amd)Cp2* + 21.5 H2(g)", "rev-vdW-DF2": 11.18, "r²SCAN+rVV10": 12.98, "optB88-vdW": 10.84, "RPBE": 15.22, "range": "4.38 eV, 35% of their mean size (2.14 eV without RPBE)", "signs": "agree"}, "desorption": {"about": "Whole, by detailed balance with an ideal gas, assuming that every collision sticks with no barrier, on 15 sites a nm². It may react sooner. The adsorbate's atoms vibrate harmonically on a rigid slab, with imaginary modes and those under 50 cm⁻¹ raised to that, which understates the entropy of what is loosely bound.", "°C": [200, 300, 400], "rev-vdW-DF2_zero_point_change_on_adsorbing_eV": 0.04, "free_energy_of_adsorption_at_10_Pa_eV": {"rev-vdW-DF2": [0.28, 0.59, 0.89], "r²SCAN+rVV10": [0.24, 0.55, 0.86], "optB88-vdW": [0.22, 0.53, 0.83]}, "log10_rate_constant_per_s": {"rev-vdW-DF2": [6.7, 8.8, 10.3], "r²SCAN+rVV10": [6.3, 8.5, 10.0], "optB88-vdW": [6.1, 8.3, 9.9], "range": [0.6, 0.5, 0.4]}, "unbound_at_this_structure_or_too_weakly_bound_for_a_rate_in": ["RPBE"]}, "in_rev-vdW-DF2": {"bonded": "C to 1 Sc (×5)", "bonds_to_the_slab_Å": {"C17–Sc(s)": [2.54], "C19–Sc(s)": [2.55], "C21–Sc(s)": [2.59], "C23–Sc(s)": [2.6], "C25–Sc(s)": [2.58]}, "own_bonds_Å": {"Sc1–N6": 2.15, "C2–N6": 1.45, "Sc1–C7": 2.55, "N6–C7": 1.34, "C7–C8": 1.5, "Sc1–N12": 2.16, "C7–N12": 1.34, "N12–C13": 1.45, "Sc1–C17": 2.53, "Sc1–C19": 2.52, "C17–C19": 1.43, "Sc1–C21": 2.56, "C19–C21": 1.43, "Sc1–C23": 2.59, "C21–C23": 1.43, "Sc1–C25": 2.56, "C17–C25": 1.43, "C23–C25": 1.43, "Sc1–C27": 2.47, "Sc1–C29": 2.48, "C27–C29": 1.42, "Sc1–C31": 2.49, "C29–C31": 1.42, "Sc1–C33": 2.48, "C31–C33": 1.42, "Sc1–C35": 2.48, "C27–C35": 1.42, "C33–C35": 1.42}, "bader_charge_e": -0.1, "bader_charges_e": {"Sc1": 1.79, "C2": 0.36, "N6": -1.2, "C7": 0.98, "C8": 0.0, "N12": -1.2, "C13": 0.36, "C17": -0.22, "C19": -0.23, "C21": -0.23, "C23": -0.2, "C25": -0.23, "C27": -0.12, "C29": -0.15, "C31": -0.15, "C33": -0.16, "C35": -0.14}, "work_function_eV": {"clean": 4.43, "with_it": 3.58}, "d_band_centre_of_the_bonded_atoms_when_clean_eV": 1.96, "largest_move_of_a_slab_atom_Å": 0.5, "wavenumbers_cm-1": "21 24 27 43 54 58 61 69 72 82 95 125 128 135 138 158 191 214 229 244 271 275 282 318 323 339 353 395 541 564 569 582 599 606 607 771 772 778 785 788 795 811 817 820 834 834 858 870 873 876 943 981 984 1004 1005 1009 1041 1044 1050 1051 1054 1077 1081 1087 1112 1125 1135 1199 1235 1249 1318 1324 1343 1357 1359 1380 1391 1392 1398 1413 1422 1428 1431 1440 1446 1448 1452 1465 1501 2871 2879 2921 2928 2933 3003 3003 3012 3056 3116 3116 3119 3121 3130 3135 3137 3141 3145 3150", "poses_and_their_eV_above_it_on_the_structures_mesh": [["C to 1 Sc (×5)", 0.0], ["C to 1 Sc (×5)", 0.23]], "structure_Å": "Sc1 0.00 0.00 4.79; C2 3.26 0.98 4.92; H3 3.72 0.84 3.92; H4 2.94 2.02 4.99; H5 4.05 0.83 5.68; N6 2.12 0.11 5.15; C7 2.22 -1.22 5.08; C8 3.53 -1.92 4.84; H9 3.75 -1.92 3.76; H10 4.36 -1.41 5.34; H11 3.50 -2.97 5.17; N12 1.04 -1.85 5.15; C13 0.93 -3.29 4.98; H14 1.32 -3.64 4.01; H15 1.46 -3.84 5.77; H16 -0.13 -3.57 5.03; C17 0.96 0.06 2.45; H18 2.04 -0.06 2.41; C19 0.00 -1.00 2.48; H20 0.22 -2.07 2.44; C21 -1.30 -0.42 2.63; H22 -2.24 -0.96 2.70; C23 -1.14 1.00 2.69; H24 -1.94 1.73 2.83; C25 0.25 1.30 2.59; H26 0.70 2.29 2.66; C27 -0.54 0.01 7.20; H28 0.11 -0.56 7.86; C29 -1.69 -0.48 6.54; H30 -2.09 -1.49 6.62; C31 -2.22 0.57 5.75; H32 -3.11 0.51 5.12; C33 -1.39 1.71 5.92; H34 -1.54 2.68 5.45; C35 -0.36 1.36 6.82; H36 0.45 2.02 7.15; Sc(s) -0.39 0.29 0.31"}, "run_times": ["a search for a fragment's poses with the learned potential PET-MAD (148 atoms): 2,035 s on 16 vCPUs (AMD EPYC).", "relaxations with a learned potential, and not DFT (148 atoms): 55 s on one shared H100.", "rev-vdW-DF2 relaxation of a slab, 5 runs (112 to 148 atoms): 53 to 701 s each on 16 vCPUs (AMD EPYC).", "rev-vdW-DF2 single point on a slab, with a search for lower electronic states, 3 runs (112 to 148 atoms): 47 to 405 s each on 16 vCPUs (AMD EPYC).", "r²SCAN+rVV10 single point on a slab, with a search for lower electronic states, 2 runs (112 to 148 atoms): 153 to 187 s each on 16 vCPUs (AMD EPYC).", "optB88-vdW single point on a slab, with a search for lower electronic states, 2 runs (112 to 148 atoms): 37 to 47 s each on 16 vCPUs (AMD EPYC).", "RPBE single point on a slab, with a search for lower electronic states, 2 runs (112 to 148 atoms): 35 to 37 s each on 16 vCPUs (AMD EPYC).", "rev-vdW-DF2 force constants of an adsorbate by finite differences in the DFT code, 6 runs (148 atoms): 847 to 1,919 s each on 16 vCPUs (AMD EPYC, Intel Xeon)."]}